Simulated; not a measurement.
{"formula": "Ba2Ni2ClF7", "space_group": "P2_1/m", "property": "Bader charges", "method": {"name": "r²SCAN+U (U = 2.4 eV on Ni), with Bader's analysis of the density", "program": "our DFT code", "known_error": "In our tests on over 100 crystals, our DFT code's and VASP's mean charges of an element differed by 0.01 e in the median, and by about 0.3 e at most, in perchlorates, where our DFT code's match a calculation with all the electrons."}, "notes": ["A Bader charge is not an oxidation state: in a salt it's usually smaller, and in an alloy it also counts how the atoms share the space.", "Our own script averages the atoms' charges, and gives any maximum of the density on a bond between two like atoms of a non-metal or metalloid to those atoms.", "The remaining notes are on the crystal's structure and ground state.", "In our tests on five chlorides and bromides, the gap in r²SCAN with a U was up to 1.5 eV too narrow. We have tested no fluoride, whose gap may be several eV too narrow.", "r²SCAN+U can choose the wrong magnetic order, or give one to a crystal that really has none."], "values": {"mean_charges_e": {"Ba": 1.73, "Ni": 1.44, "Cl": -0.73, "F": -0.8}, "mean_basin_volumes_Å3": {"Ba": 23.4, "Ni": 8.9, "Cl": 26.5, "F": 13.6}}, "structure": {"cell": {"a": 7.619, "b": 5.788, "c": 8.814, "beta": 106.7}, "sites": [["Ba", "2e", 0.169, 0.25, 0.4113], ["Ba", "2e", 0.2065, 0.25, 0.9284], ["Ni", "2e", 0.6737, 0.25, 0.2665], ["Ni", "2e", 0.685, 0.25, 0.826], ["Cl", "2e", 0.6213, 0.25, 0.5321], ["F", "2e", 0.7464, 0.25, 0.0644], ["F", "4f", 0.127, 0.5094, 0.1579], ["F", "4f", 0.1398, 0.5037, 0.6558], ["F", "4f", 0.4938, 0.4978, 0.1738]], "relaxed_in": "r²SCAN+U (U = 2.4 eV on Ni)", "starting_structure": "a measured one from the Crystallography Open Database"}, "ground_state": {"method": "r²SCAN+U", "program": "our DFT code", "energy_above_hull_meV_per_atom": 0, "magnetic_order": "ferrimagnetic"}, "notes_on_the_results": {"notes": ["The remaining notes are on the crystal's structure and ground state.", "Its opposed Ni moments are equal, as in an antiferromagnet, and it counts as ferrimagnetic only because no symmetry relates their sites."]}, "run_times": {"this_property": ["Our DFT code, r²SCAN+U single point with Bader charges (24 atoms, 120 k-points, spin-polarised): 57 s on 16 vCPUs (AMD EPYC)."]}}